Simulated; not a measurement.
{"formula": "C15H14N2OS", "space_group": "P-1", "property": "refractive index and optical absorption", "method": {"name": "r²SCAN+rVV10 by independent particles, moved to HSE06's gap, without excitons, local fields, phonons or spin–orbit coupling", "program": "dft", "known_error": "In our tests on three crystals of molecules or rare-gas atoms the refractive index was 6 to 9% too high, partly because their relaxed cells are denser than the measured ones."}, "notes": ["Local fields, which are strong in a molecule or a molecular ion, would lower the index most along its bonds, and can halve the birefringence, though they hardly changed a carbonate's.", "The onsets rest on HSE06's gap, which is too narrow in such crystals, and leave out excitons, which lower a real edge and so take back much of that error, or reverse it. In our two tests, that gap lay 0.3 and 0.4 eV above the measured edge of absorption.", "Coordinates of k are in the reciprocal axes of the conventional cell.", "The remaining notes are on the crystal's structure and ground state.", "In a crystal of molecules, the gap in r²SCAN+rVV10 was typically 35 to 45% narrower than by G₀W₀ in our tests."], "values": {"refractive_index_at_long_wavelengths": 1.82, "electronic_permittivity": 3.31, "refractive_index_at_589_nm": 1.88, "refractive_index_at_589_nm_by_polarisation": {"at 45° from a": 1.74, "at 43° from c": 1.92, "at 46° from b": 1.98}, "birefringence_at_long_wavelengths": 0.198, "birefringence_at_589_nm": 0.236, "abbe_number": 17, "onset_of_direct_absorption_at_1_per_μm_eV": 3.67, "onset_above_band_gap_eV": 0.06, "onset_of_direct_absorption_at_10_per_μm_eV": 3.87, "direct_absorption_at_589_nm_per_μm": 0, "efficiency_of_an_ideal_solar_cell_0.5_μm_thick_by_direct_absorption_percent": 0.6}, "structure": {"cell": {"a": 8.303, "b": 8.613, "c": 10.754, "alpha": 90.95, "beta": 107.68, "gamma": 116.19}, "sites": [["C", "2i", -0.0024, 0.3243, 0.4441], ["C", "2i", 0.0429, 0.1653, 0.6225], ["C", "2i", 0.0696, 0.7756, 0.4651], ["C", "2i", 0.1811, 0.3711, 0.4451], ["C", "2i", 0.206, 0.9734, 0.0556], ["C", "2i", 0.218, 0.4262, 0.0696], ["C", "2i", 0.2251, 0.2076, 0.621], ["C", "2i", 0.233, 0.5793, 0.1276], ["C", "2i", 0.2489, 0.4188, 0.9499], ["C", "2i", 0.2953, 0.3143, 0.5339], ["C", "2i", 0.2859, 0.7275, 0.0683], ["C", "2i", 0.293, 0.5653, 0.8881], ["C", "2i", 0.313, 0.7207, 0.9471], ["C", "2i", 0.3355, 0.1333, 0.7113], ["C", "2i", 0.4158, 0.9568, 0.2604], ["H", "2i", -0.0114, 0.0814, 0.6897], ["H", "2i", 0.0929, 0.6334, 0.6261], ["H", "2i", 0.0954, 0.9622, 0.0952], ["H", "2i", 0.1425, 0.909, 0.9529], ["H", "2i", 0.2121, 0.8097, 0.4654], ["H", "2i", 0.1824, 0.3128, 0.1186], ["H", "2i", 0.2031, 0.5852, 0.2183], ["H", "2i", 0.2355, 0.4511, 0.3763], ["H", "2i", 0.2408, 0.3004, 0.9054], ["H", "2i", 0.3022, 0.1119, 0.0626], ["H", "2i", 0.3178, 0.5605, 0.795], ["H", "2i", 0.3517, 0.8367, 0.901], ["H", "2i", 0.4391, 0.3529, 0.5354], ["H", "2i", 0.4497, 0.1059, 0.5715], ["O", "2i", 0.3069, 0.0857, 0.8123], ["N", "2i", 0.3117, 0.8882, 0.1321], ["N", "2i", 0.472, 0.1174, 0.6709], ["S", "2i", 0.4155, 0.126, 0.3396]], "relaxed_in": "r²SCAN+rVV10", "starting_structure": "a measured one from the Crystallography Open Database"}, "ground_state": {"method": "r²SCAN+rVV10", "program": "dft", "energy_above_hull_meV_per_atom": 190, "magnetic_order": "none"}, "notes_on_the_results": {"notes": ["Every transition is moved up by 0.84 eV, which makes the least direct gap 3.67 eV, as in HSE06. The band gap in HSE06 is 3.60 eV, and without phonons nothing is absorbed between the two.", "The transition across r²SCAN+rVV10's least direct gap, at a point near k = (0.14, 0.19, −0.32), is weak: its Kane energy 2|p|²/m is 0.09 eV, as a mean over polarisations. The first transition at that point whose mean Kane energy is 1 eV or more lies 1.27 eV higher.", "Some polarisation reaches 1 per μm at 3.67 eV, and at 4.07 eV all of them do, a spread of 0.40 eV. The first polarisation lies at 45° from a and the last at 52° from c, 83° apart.", "Up to 11 eV, the mean ε₂, smoothed by 0.1 eV, has peaks of 2.0 at 4.0 eV, 3.7 at 4.9 eV and 4.7 at 6.4 eV.", "The remaining notes are on the crystal's structure and ground state.", "Its volume ends 8% smaller than in the measured structure from which it began. The calculation leaves out thermal and zero-point expansion."]}, "run_times": {"this_property": ["HSE06 single point with band energies (66 atoms, 18 k-points, bands at 9 k-points): 76 s on 32 vCPUs (Intel Xeon).", "r²SCAN+rVV10 single point with independent-particle optics (66 atoms, 32 k-points, 254 bands, k·p interpolation between the k-points): 85 s on 16 vCPUs (Intel Xeon).", "r²SCAN+rVV10 single point with independent-particle optics (66 atoms, 32 k-points, 1 k-point for the optics, 92 empty bands): 69 s on 16 vCPUs (Intel Xeon).", "Together these used 82 vCPU-minutes."]}}